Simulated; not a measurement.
{"formula": "AgAlS2", "space_group": "I-42d", "property": "shifts of the vibrations at Γ with pressure", "method": {"name": "harmonic modes at Γ, from force constants by perturbation theory in r²SCAN, in cells with 2% less and more volume, with the shape and atoms relaxed", "program": "The DFT code, with our own scripts for the modes and their slopes", "known_error": "In our tests on 14 insulators without moments, half of 62 measured slopes, all under 10 cm⁻¹ per GPa, were met within 0.4, and nine in ten within 1.1."}, "notes": ["A Grüneisen parameter is −d ln ν/d ln V, and a slope is that times the frequency over the bulk modulus, both at zero pressure and 0 K.", "Under 50 cm⁻¹ neither a Grüneisen parameter nor a slope counts as a value, since a small error in the forces can change them much.", "In our tests, two codes' Grüneisen parameters differed by up to 0.15 for lines above 170 cm⁻¹, and mostly by up to 0.4 for those from 90 to 150, and none under 90 was compared. For a line near 90 cm⁻¹ that pressure softens fast, they were −5.9 and −4.4.", "Polar modes are taken at their transverse frequencies.", "The remaining notes are on the crystal's structure and ground state.", "r²SCAN puts Cu's and Ag's filled d levels too high, so such a compound's gap is typically 0.6 to 1.1 eV too narrow, and can close."], "structure": {"cell": {"a": 5.731, "c": 10.342}, "sites": [["Ag", "4a", 0, 0, 0], ["Al", "4b", 0, 0, 0.5], ["S", "8d", 0.2952, 0.25, 0.125]], "relaxed_in": "r²SCAN", "starting_structure": "a measured one from the Crystallography Open Database"}, "values": {"highest_mode_slope_cm-1_per_GPa": 9.2, "highest_mode_gruneisen_parameter": 1.46, "least_gruneisen_parameter_of_modes_from_50_cm-1": 0.58, "modes": [{"frequency_cm-1": 37, "symmetry": "E", "allowed_in": "Raman and infrared", "gruneisen_parameter": null, "slope_cm-1_per_GPa": null, "kinetic_energy_and_motion": "Ag 84%"}, {"frequency_cm-1": 115, "symmetry": "E", "allowed_in": "Raman and infrared", "gruneisen_parameter": 2.0, "slope_cm-1_per_GPa": 3.2, "kinetic_energy_and_motion": "Ag 43%, S 33%, Al 24%"}, {"frequency_cm-1": 215, "symmetry": "E", "allowed_in": "Raman and infrared", "gruneisen_parameter": 1.24, "slope_cm-1_per_GPa": 3.8, "kinetic_energy_and_motion": "S 66%, Al 23%"}, {"frequency_cm-1": 218, "symmetry": "E", "allowed_in": "Raman and infrared", "gruneisen_parameter": 1.05, "slope_cm-1_per_GPa": 3.3, "kinetic_energy_and_motion": "S 75%, Al 18%"}, {"frequency_cm-1": 225, "symmetry": "B2", "allowed_in": "Raman and infrared", "gruneisen_parameter": 1.01, "slope_cm-1_per_GPa": 3.2, "kinetic_energy_and_motion": "S 83%"}, {"frequency_cm-1": 249, "symmetry": "B1", "allowed_in": "Raman", "gruneisen_parameter": 0.58, "slope_cm-1_per_GPa": 2.1, "kinetic_energy_and_motion": "S 71%, Al 26%"}, {"frequency_cm-1": 293, "symmetry": "A1", "allowed_in": "Raman", "gruneisen_parameter": 1.41, "slope_cm-1_per_GPa": 5.9, "kinetic_energy_and_motion": "S 100%"}, {"frequency_cm-1": 426, "symmetry": "E", "allowed_in": "Raman and infrared", "gruneisen_parameter": 1.2, "slope_cm-1_per_GPa": 7.3, "kinetic_energy_and_motion": "Al 71%, S 29%; stretches Al–S"}, {"frequency_cm-1": 440, "symmetry": "B2", "allowed_in": "Raman and infrared", "gruneisen_parameter": 1.34, "slope_cm-1_per_GPa": 8.4, "kinetic_energy_and_motion": "S 55%, Al 45%; stretches Al–S"}, {"frequency_cm-1": 441, "symmetry": "E", "allowed_in": "Raman and infrared", "gruneisen_parameter": 1.46, "slope_cm-1_per_GPa": 9.2, "kinetic_energy_and_motion": "S 52%, Al 48%; stretches Al–S"}], "other_modes_as_cm-1_and_gruneisen_parameter": [[56, 1.5], [76, 1.2], [240, 1.43], [379, 0.97], [415, 1.19]], "bulk_modulus_GPa": 70, "percent_change_of_axes_for_1_percent_of_volume": {"a": 0.29, "c": 0.42}}, "ground_state": {"method": "r²SCAN", "program": "dft", "energy_above_hull_meV_per_atom": 0, "magnetic_order": "none"}, "notes_on_the_results": {"notes": ["A separate calculation of its harmonic spectrum, by frozen waves, found no imaginary mode at its own wavevectors."]}, "run_times": {"this_property": ["r²SCAN relaxation in a fixed cell, 7 runs (8 atoms, 245 k-points): from 10 s (1 step) to 47 s (3 steps) on 4 vCPUs, summing to 2.7 min.", "r²SCAN DFPT Γ-point phonons with their ground state, 3 runs (8 atoms, 5×5×5 k-mesh): 36 to 56 s each on 16 vCPUs (AMD EPYC), summing to 2.3 min.", "Together these used 48 vCPU-minutes."]}}